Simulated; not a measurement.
{"formula": "LiTl3U2Se6", "space_group": "C2/m", "property": "magnetic ground state among collinear orders", "method": {"name": "r²SCAN+rVV10", "program": "dft", "known_error": "On compounds of Ce, Yb and the actinides in our tests, it told rightly whether a magnet has a net moment or is an antiferromagnet in 29 of 41, and gave moments to 30 of 43 that have no magnetic order. Its competing phases and elements may have used any of our builds. Put on one zero, their energies agreed within 0.13 meV per atom in nine of ten, but about one magnetic run in fifty ended in another state."}, "notes": ["The moments are spins alone, and a site's is that within a sphere whose radius is about 0.4 of its atom's shortest bond.", "A label such as Se1 counts that element's sites, in the structure's order.", "The values with spin–orbit coupling rest on a further run, with no atom moved and the spins started along c. All the others leave it out. A small change in an actinide's spin doesn't show that the coupling matters little.", "The polarisation is averaged over about 0.1 eV.", "A partly filled 5f shell has several states in r²SCAN, and a calculation can end in one that is up to 0.1 eV per atom above the lowest, with another gap and another ranking of the magnetic orders.", "The moments on uranium are the spins alone, without the orbital moment, which opposes the spin and is usually as large or larger. The real moments on uranium, and their order, may be quite different, or they may vanish.", "r²SCAN+rVV10 can give a metal moments that are too large, or that the real one lacks, and can choose the wrong order."], "caution": "Some of these results are doubtful; see the notes after them.", "values": {"magnetic_order": "ferromagnetic", "kind_of_order_is_decided_in_this_method": true, "net_moment_μB_per_formula_unit": 4.0, "magnetisation_T": 0.14, "site_moments_μB": {"U": 2.02, "Se1": -0.07, "Se2": -0.08}, "spin_polarisation_at_fermi_level_percent": 100, "whole_band_gap_of_the_insulating_spin_eV": 1.87, "with_spin_orbit": {"sizes_of_spin_moments_μB": {"U": 1.87}, "net_spin_moment_μB_per_formula_unit": 3.77}, "without_it_on_the_same_k_points": {"sizes_of_spin_moments_μB": {"U": 2.02}, "net_spin_moment_μB_per_formula_unit": 4.0}, "list_of_orders": [{"order": "spins opposed in 1/3 of the U–U pairs at 4.13 Å and none at 8.02 Å", "energy_meV_per_magnetic_atom": -20}, {"order": "spins opposed in 1/3 of the U–U pairs at 4.13 Å and all at 8.02 Å", "energy_meV_per_magnetic_atom": -20}, {"order": "spins opposed in none of the U–U pairs at 4.13 Å and all at 8.02 Å", "energy_meV_per_magnetic_atom": -1.5}, {"order": "parallel spins", "energy_meV_per_magnetic_atom": 0}, {"order": "spins opposed in all of the U–U pairs at 4.13 Å and none at 8.02 Å", "energy_meV_per_magnetic_atom": 48}]}, "structure": {"cell": {"a": 7.159, "b": 12.404, "c": 8.02, "beta": 107.02}, "sites": [["Li", "2a", 0, 0, 0], ["Tl", "2d", 0, 0.5, 0.5], ["Tl", "4h", 0, 0.1614, 0.5], ["U", "4g", 0, 0.3331, 0], ["Se", "4i", 0.2747, 0, 0.8007], ["Se", "8j", 0.2415, 0.1731, 0.2085]], "relaxed_in": "r²SCAN+rVV10", "starting_structure": "a calculated one from the Alexandria database"}, "ground_state": {"method": "r²SCAN+rVV10", "program": "dft", "energy_above_hull_meV_per_atom": 0}, "notes_on_the_results": {"notes": ["By their coarse meshes of k-points, the list's energies can be several meV off.", "This is the lowest state found from 13 collinear starts. The list's distances and energies, per U, are from rougher runs with fewer k-points, on the structure relaxed from parallel spins. With the two compared states relaxed and with the full k-points, the best other state lies 14.9 meV per U higher. The gap depends on the magnetic order: on the k-points of the final runs in r²SCAN+rVV10, an order with opposed spins at +14.9 meV per U has a gap of about 0.4 eV, where the given order has none. The list leaves out further states, from −13.1 up.", "The list's differences are far larger than the final runs', so its states probably have other fillings of the orbitals, and those differences aren't couplings of the spins.", "It is a half-metal, with its gap in the minority spin. r²SCAN puts the filled 5f levels of uranium too high and the empty ones too low, which can close a gap, and then makes its magnetic order and spin polarisation unreliable.", "The ground state's bands, in r²SCAN+rVV10, touch or overlap only slightly, and that functional can close a real gap."]}}